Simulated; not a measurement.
{"formula": "Ca2IrPt3Ge4", "space_group": "P-4m2", "property": "optical response and colour of a metal", "method": {"name": "r²SCAN", "program": "dft", "known_error": "In our tests on 21 metals, its reflectance near 633 nm missed the measured one by 4 percentage points in the median, but by 19 to 28 in copper, TiN and AuAl₂, and in an earlier test by 38 in VN."}, "notes": ["The spectrum is that of independent particles, without local fields or spin–orbit coupling. The free electrons' damping isn't calculated, but taken as 0.1 eV. The transitions between bands are smeared by 0.1 eV, and their lifetimes, which would smooth peaks and dips, are left out.", "A reflectance is a flat surface's at normal incidence, and the colour is that of its mirror reflection in daylight. They and ε are means over polarisations. The film is free-standing and has that mean ε, and the sunlight is AM1.5G. The sphere is far smaller than the wavelength, and a value for a range is a mean over photon energy.", "The lowest plasmon is taken as the first energy at which ε₁ rises through zero with an ε₂ under 2, or under 5 if that zero is sharp. The strongest peak of energy loss can lie far higher. Over 8 eV ε₁ often grazes zero, so the plasmon can be many eV wide, and another zero could have counted. Its energy hasn't been tested against measurement."], "structure": {"cell": {"a": 4.168, "c": 10.562}, "sites": [["Ca", "2g", 0, 0.5, 0.2509], ["Ir", "1a", 0, 0, 0], ["Pt", "1b", 0.5, 0.5, 0], ["Pt", "2g", 0, 0.5, 0.6343], ["Ge", "1c", 0.5, 0.5, 0.5], ["Ge", "1d", 0, 0, 0.5], ["Ge", "2g", 0, 0.5, 0.8673]], "relaxed_in": "r²SCAN", "starting_structure": "a calculated one from the Alexandria database"}, "values": {"unscreened_plasma_energy_of_free_electrons_eV": 4.39, "least_unscreened_plasma_energy_over_polarisations_eV": 2.31, "polarisation_of_plasmon_and_onset": "across c", "lowest_plasmon_eV": 15.09, "interband_onset_eV": null, "reflectance_percent": {"450 nm": 46, "550 nm": 59, "633 nm": 58, "650 nm": 59}, "permittivity_at_633_nm": {"ε1": -6.0, "ε2": 16}, "interband_ε2": {"0.5 eV": 44, "0.75 eV": 47, "1 eV": 35, "1.25 eV": 31, "1.5 eV": 28, "2 eV": 16, "3 eV": 7.3, "5 eV": 6.9}, "plasmonic_quality_−ε1/ε2_at_633_nm": 0.36, "colour_CIELAB": {"L*": 81, "a*": -5, "b*": 10, "C*": 12}, "sunlight_absorbed_by_an_opaque_piece_percent": 39, "daylight_through_a_10_nm_film_percent": 30, "width_of_hyperbolic_range_eV": 0.0, "absorption_of_a_small_sphere_in_water_um2_per_um3": {"400 to 700 nm": 25, "700 to 1350 nm": 5.1}, "mean_interband_ε2_from_800_to_2500_nm": 37}, "ground_state": {"method": "r²SCAN", "program": "dft", "energy_above_hull_meV_per_atom": 9, "magnetic_order": "none"}, "notes_on_the_results": {"notes": ["The free electrons' plasma energy is 4.39 eV (5.1 across c and 2.3 along c). The plasmon is given for light polarised across c, where the crystal conducts best. That polarisation's ε₁ first rises through zero at 3.38 eV, but with an ε₂ of 6.3 that is too damped to count as a plasmon. The lowest zero that is sharp, or has little loss, is the plasmon at 15.09 eV.", "Up to 8 eV, the mean ε₂ of the transitions between bands has local peaks of 47 at 0.7 eV and 8.2 at 4.2 eV. For light polarised across c, the ε₂ of the transitions between bands is already over 1 at 0.3 eV, the lowest energy that is looked at, so no onset is given. A clear window, in which it stays under 1 just above the plasmon, is looked for only where the plasmon lies under 5 eV.", "At 633 nm, depending on the polarisation, it reflects 55% across c and 65% along c, a contrast of 10 points.", "Between 0.5 and 5 eV, a small sphere of it in water absorbs with its most prominent peak at 3.28 eV, where its cross-section for each volume is 40 μm² per μm³ and ε is −0.87 + 6.8i for the polarisation that absorbs most. By 5 eV that cross-section has risen further, to 54. The sphere's plasmon needs ε₁ near −3.5 and a small ε₂.", "From 5.76 eV to 7.24 eV, ε₁ is negative for one polarisation and positive for another, and that is the widest of several such stretches. But to count as hyperbolic it has to be larger in size than ε₂ in both, and no such range is 0.05 eV wide. Within that stretch it comes nearest at 6.41 eV, where ε is 1.5 + 6.9i across c and −1.4 + 6.6i along c."]}, "run_times": {"this_property": ["r²SCAN single point with independent-particle optics (10 atoms, 324 k-points, 162-point k-mesh for the optics, 160 bands, k·p interpolation between the k-points): 2.2 min on 4 vCPUs (AMD EPYC)."]}}